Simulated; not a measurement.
{"formula": "Bi2AlSe4Br", "space_group": "C2/m", "property": "refractive index and optical absorption", "method": {"name": "r²SCAN with spin–orbit coupling, by independent particles, with the shift that would give HSE06's gap without the coupling, and without excitons, local fields or phonons", "program": "dft", "known_error": "In our tests it missed 15 measured gaps of compounds of Tl, Pb or Bi by 0.4 eV on average, mostly too low, and eight refractive indices were 4% too high."}, "notes": ["Each transition is smeared by 0.1 eV, which limits how well an onset is placed.", "Local fields would lower the index and the absorption most for light polarised perpendicular to its layers. In our tests on four layered semiconductors, that index less the one within the layers was 0.2 to 0.6 too high, so a large birefringence may be half the real one, and a small one many times too small or of the wrong sign.", "The remaining notes are on the crystal's structure and ground state.", "Without spin–orbit coupling, the gap in r²SCAN+rVV10 of a compound of Pb, Bi or Po can be far wider than the real one, as it is in PbTe and Bi₂Te₃.", "With spin–orbit coupling a gap in r²SCAN+rVV10 is usually too narrow, so it needn't be nearer the real one than the gap without."], "caution": "Some of these results are doubtful; see the notes after them.", "values": {"refractive_index_at_long_wavelengths": 3.28, "electronic_permittivity": 10.8, "refractive_index_at_589_nm": 4.11, "refractive_index_at_589_nm_by_polarisation": {"at 6° from c": 3.75, "nearly perpendicular to the bc plane": 4.19, "along b": 4.37}, "birefringence_at_long_wavelengths": 0.308, "birefringence_at_589_nm": 0.612, "abbe_number": null, "onset_of_direct_absorption_at_1_per_μm_eV": 1.77, "onset_above_band_gap_eV": 0.21, "onset_of_direct_absorption_at_10_per_μm_eV": 2.08, "direct_absorption_at_589_nm_per_μm": 11, "efficiency_of_an_ideal_solar_cell_0.5_μm_thick_by_direct_absorption_percent": 24.5}, "structure": {"cell": {"a": 12.704, "b": 3.918, "c": 9.482, "beta": 117.97}, "sites": [["Bi", "4i", 0.2062, 0, 0.7476], ["Al", "2a", 0, 0, 0], ["Se", "4i", 0.1553, 0, 0.2926], ["Se", "4i", 0.3895, 0, 0.06], ["Br", "2d", 0, 0.5, 0.5]], "relaxed_in": "r²SCAN+rVV10", "starting_structure": "a calculated one, made by putting other elements into a structure from the Materials Project or the Crystallography Open Database and relaxing it with the learned potential PET-OMat"}, "ground_state": {"method": "r²SCAN+rVV10", "program": "dft", "energy_above_hull_meV_per_atom": 20, "magnetic_order": "none"}, "notes_on_the_results": {"notes": ["Every transition is moved up by 0.26 eV, which without the coupling would make the least direct gap 1.97 eV, as in HSE06. The coupling narrows r²SCAN's least direct gap by 0.29 eV, to 1.41 eV, which the shift makes 1.67 eV. It narrows r²SCAN's band gap by 0.32 eV, and the same change turns the 1.88 eV in HSE06 into 1.56 eV.", "Some polarisation reaches 1 per μm at 1.73 eV, and at 1.83 eV all of them do, a spread of 0.09 eV. The first polarisation lies at 24° from a and the last at 43° from c, 81° apart.", "Up to 9 eV, the mean ε₂, smoothed by 0.1 eV, has peaks of 15 at 3.2 eV and 14 at 4.4 eV.", "Light of 589 nm lies above the direct gap, so the index there is the real part of a complex one, which we haven't tested and which can change fast with the wavelength. The mean index rises by 0.3852 from 656 to 486 nm, for an Abbe number of 8.1, which doesn't count, since the crystal absorbs at or near those wavelengths.", "Sunlight (AM1.5G) offers 26.8 mA/cm² above the band gap of 1.56 eV, of which a film 500 nm thick on a mirror, with no reflection at its front, absorbs 21.2 by direct transitions. With only the radiative loss of a perfect absorber with that gap, a film's efficiency would be 24.5%.", "Without the coupling, by the same functional and shift, absorption would reach 1 per μm at 2.21 eV, which is 0.33 eV above its band gap of 1.88 eV; the spread between polarisations would be 0.42 eV; at 589 nm the absorption would be 0.49 per μm and the index 3.69; a film's efficiency would be 16.7%."]}, "run_times": {"this_property": ["r²SCAN single point, 2 runs (8 atoms): 7 s (48 k-points) and 15 s (200 k-points) on 4 vCPUs (AMD EPYC).", "r²SCAN single point with band energies, 3 runs (8 atoms, 48 k-points): from 10 s (bands at 22 k-points) to 23 s (bands at 106 k-points) on 4 vCPUs (AMD EPYC), summing to 46 s.", "HSE06 single point with band energies (8 atoms, 54 k-points, bands at 7 k-points): 9 s on 16 vCPUs (AMD EPYC).", "r²SCAN+SOC single point with band energies (8 atoms, 48 k-points, with a search for the band edges over many further k-points): 8 s on 16 vCPUs (AMD EPYC).", "r²SCAN+SOC single point with independent-particle optics (8 atoms, 81 k-points, 2,187-point k-mesh for the optics, 182 bands): 3.3 min on 16 vCPUs (AMD EPYC).", "r²SCAN single point with independent-particle optics (8 atoms, 81 k-points, 2,187-point k-mesh for the optics, 91 bands): 44 s on 16 vCPUs (Intel Xeon).", "r²SCAN single point with independent-particle optics (8 atoms, 108 k-points, 91 bands, k·p interpolation between the k-points): 40 s on 4 vCPUs (AMD EPYC).", "Together these used 77 vCPU-minutes."]}}